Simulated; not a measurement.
{"step": "CH2CHC* → CHCHC* + H*", "face": "TiSi(210)", "about": "Part of a network of reactions for the thermal atomic layer deposition of TiSi on itself. The slab was cut from the crystal at rev-vdW-DF2's lattice (a = 6.520, b = 3.632, c = 4.994 Å), and is 8.2 Å thick, with its lowest 56% of atoms held and Si outermost. In rev-vdW-DF2 it had the lowest surface energy of 38 endings of 9 low-index faces that aren't polar, each in its smallest cell, at chemical potentials midway between those of the film's equilibria with its two neighbouring solids. In rev-vdW-DF2's tests of this slab with Cl, CO and an adatom, a finer k-mesh than the energies' moved an energy of adsorption by up to 0.005 eV (0.3%), a wider cell (where the site was the same) by 0.006 eV (0.4%), and more held layers by 0.03 eV (1.6%), where the percentages are of those energies' mean size.", "method": "Plane-wave PAW DFT in our DFT code. rev-vdW-DF2 made the structures and vibrations, from starts that learned potentials proposed, and r²SCAN+rVV10, optB88-vdW and RPBE are single points on those structures. optB88-vdW is close kin to rev-vdW-DF2, so their agreement shows little, and RPBE has no dispersion, so it binds large fragments too weakly. A star marks what is adsorbed. Each fragment is alone in its cell on a clean face, where a film that grows is crowded and rough. Energies are electronic, with no zero-point energy unless they say so. The slab is Ti32Si32, with its lowest 36 atoms held, in a cell of 0.97 nm² by 25 Å, with a dipole correction. Its k-mesh is 2×2 shifted for structures and 3×3 shifted for energies, which are extrapolated from a Gaussian smearing of 0.2 eV. Each energy had a search for lower electronic states. rev-vdW-DF2's also tested for a magnet, and the other methods have spin only where it found one. Wavenumbers are with the slab held still, so by the reduced mass the stretch of a bond to one of its atoms is too low, by up to about half where that atom is much the lighter. Reactants and products are each at their lowest found, and apart, from runs that aren't among those timed here. Atoms count as bonded within 1.22 times the sum of their covalent radii plus 0.1 Å, and hollows of different stacking aren't told apart.", "search": "The learned potential PET-MAD began 18 scans and 40 guesses with the bonds half made, and refined the lowest, which it also tried at 24 other places. Another learned potential climbed from 32 copies of the lowest tops. DFT tried 4 of the lowest paths, and a lower one may exist. Moves between sites and conformers are taken to be faster than the step. One calculator jumped between all these structures, which is the likely cause of any warning on its trajectory's energy.", "known_errors": ["Against 15 barriers of small molecules on Ru, Rh, Ir and NiAl, derived from measurements (three are those of functionals that match molecular beams, one of them RPBE), the mean absolute error was 0.41 eV (46% of the mean size) in rev-vdW-DF2, 0.50 (55%) in r²SCAN+rVV10, 0.35 (39%) in optB88-vdW and 0.16 (18%) in RPBE. On average rev-vdW-DF2 put the 7 from the gas 0.56 eV (77%) too low, the 5 splittings on the surface 0.29 eV (31%) too low and the 3 recombinations 0.28 eV (22%) too high. In rev-vdW-DF2, 29 differences between them of over 0.2 eV (0.87 on average) were 58% off, and 86% had the right sign. So rev-vdW-DF2 missed our pass mark (0.2 eV and 25%, with differences under 50% off and 85% right in sign). RPBE met it. Trends between faces are barely tested. No measured case had a halogen, a precursor or a large ligand, or was on Mo or a silicide.", "A random 162 steps were searched again on PET-MAD alone, about three times as hard and from another seed. In rev-vdW-DF2 its top was over 0.1 eV lower (about 14% of a typical barrier) in 24, and that much higher in 11. Only 10 of the lower ones were converged saddles that lead to the products, and those were at most 0.5 eV lower.", "As a test of the program alone, VASP made r²SCAN+rVV10 single points on the same structures for 1099 steps of smaller fragments without spin. Its barriers differed from our DFT code's by a mean 0.004 eV (0.6% of their mean size), and by at most 0.03."], "outcome": "The top is a saddle that was converged on DFT's forces, with a negative curvature along its mode. DFT relaxations from its two sides gave the structures before and after it. Those could stop at 0.05 eV/Å, so either may be a shelf and no true minimum.", "top_above_the_reactants_eV": {"rev-vdW-DF2": 0.82, "r²SCAN+rVV10": 0.9, "optB88-vdW": 0.94, "RPBE": 1.0, "range": "0.18 eV, 20% of their mean size (0.12 eV without RPBE)"}, "reaction_energy_eV": {"rev-vdW-DF2": 0.09, "r²SCAN+rVV10": 0.13, "optB88-vdW": 0.19, "RPBE": 0.37, "range": "0.28 eV, 144% of their mean size (0.10 eV without RPBE)", "signs": "agree"}, "rates": {"about": "By transition-state theory, at kT/h over the highest in free energy of the top and the two sides, with no tunnelling, diffusion or count of equivalent paths. Where two fragments meet, a constant is per site, and is to be multiplied by both coverages. The adsorbate's atoms vibrate harmonically on a rigid slab, with imaginary modes and those under 50 cm⁻¹ raised to that, which understates the entropy of what is loosely bound.", "°C": [200, 300, 400], "forward": {"rev-vdW-DF2_zero_point_change_to_the_top_eV": -0.14, "rev-vdW-DF2_prefactor_over_the_top_at_300_°C_per_s": "2.2e+12", "log10_rate_constant_per_s": {"rev-vdW-DF2": [5.1, 6.3, 7.3], "r²SCAN+rVV10": [4.2, 5.7, 6.7], "optB88-vdW": [3.8, 5.3, 6.4], "RPBE": [3.1, 4.8, 5.9], "range": [2.0, 1.5, 1.4], "range_without_RPBE": [1.3, 1.0, 0.9]}}, "backward": {"rev-vdW-DF2_zero_point_change_to_the_top_eV": 0.0, "rev-vdW-DF2_prefactor_over_the_top_at_300_°C_per_s": "6.9e+12", "log10_rate_constant_per_s": {"rev-vdW-DF2": [5.0, 6.4, 7.4], "r²SCAN+rVV10": [4.6, 6.1, 7.1], "optB88-vdW": [4.8, 6.2, 7.2], "RPBE": [6.0, 7.2, 8.1], "range": [1.4, 1.1, 1.0], "range_without_RPBE": [0.4, 0.3, 0.3]}}}, "in_rev-vdW-DF2": {"apart": {"CH2CHC*": "C to 1 Si and 2 Ti; C to 1 Ti (×2)", "CHCHC*": "C to 1 Si and 2 Ti (×2); C to 1 Ti", "H*": "H to 1 Si and 2 Ti"}, "along_the_path": {"before": {"eV_against_the_top_on_the_structures_mesh": -0.22, "parting_C4–H5_Å": 1.1, "bonded": "C to 1 Si and 2 Ti; C to 1 Ti; C to 1 Si and 1 Ti"}, "top": {"eV_against_the_top_on_the_structures_mesh": 0.0, "parting_C4–H5_Å": 1.48, "bonded": "C to 1 Si and 2 Ti; C to 1 Ti; C to 1 Si and 1 Ti; H to 1 Ti"}, "after": {"eV_against_the_top_on_the_structures_mesh": -0.47, "parting_C4–H5_Å": 2.43, "bonded": "C to 1 Si and 2 Ti; C to 1 Ti; C to 1 Si and 1 Ti; H to 1 Si and 2 Ti"}}, "at_the_top": {"bonds_to_the_slab_Å": {"C1–Si(s)": [1.94], "C1–Ti(s)": [2.03, 2.23], "C2–Ti(s)": [2.27], "C4–Si(s)": [1.93], "C4–Ti(s)": [2.3], "H5–Ti(s)": [1.84]}, "own_bonds_Å": {"C1–C2": 1.41, "C2–H3": 1.1, "C2–C4": 1.44, "C4–H6": 1.1}, "bader_charge_e": -2.19, "bader_charges_e": {"C1": -1.22, "C2": -0.12, "H3": 0.04, "C4": -0.76, "H5": -0.2, "H6": 0.06}, "work_function_eV": {"clean": 4.59, "with_it": 4.26}, "d_band_centre_of_the_bonded_atoms_when_clean_eV": 1.05, "largest_move_of_a_slab_atom_Å": 0.25, "wavenumbers_cm-1": "863i 236 316 356 426 468 502 700 777 818 956 1025 1175 1191 1336 1479 3002 3029", "structure_Å": "C1 0.00 0.00 0.54; C2 -0.85 0.43 1.59; H3 -0.42 0.96 2.45; C4 -2.28 0.39 1.44; H5 -2.85 1.58 0.78; H6 -2.90 0.58 2.33; Si(s) -0.80 -1.09 -0.85; Ti(s) 1.53 0.20 -0.77; Ti(s) -1.38 1.52 -0.34; Si(s) -3.05 -0.73 0.07"}}, "run_times": ["a search for a fragment's poses with the learned potential PET-MAD (70 atoms): 320 s on 16 vCPUs (AMD EPYC).", "a search for a step's saddles with the learned potential PET-MAD (70 atoms): 708 s on 16 vCPUs (Intel Xeon).", "rev-vdW-DF2 search for a saddle and its ends in our DFT code, with the learned potential PET-MAD choosing the steps, 2 runs (70 atoms): 252 to 691 s each on 16 vCPUs (AMD EPYC).", "rev-vdW-DF2 relaxation of a slab in our DFT code (64 atoms): 52 s on 16 vCPUs (Intel Xeon).", "rev-vdW-DF2 single point on a slab in our DFT code, with a search for lower electronic states, 3 runs (64 to 70 atoms): 60 to 516 s each on 16 vCPUs (AMD EPYC, Intel Xeon).", "r²SCAN+rVV10 single point on a slab in our DFT code, with a search for lower electronic states, 2 runs (64 to 70 atoms): 181 to 346 s each on 16 vCPUs (Intel Xeon).", "optB88-vdW single point on a slab in our DFT code, with a search for lower electronic states, 2 runs (64 to 70 atoms): 72 to 74 s each on 16 vCPUs (Intel Xeon).", "RPBE single point on a slab in our DFT code, with a search for lower electronic states, 2 runs (64 to 70 atoms): 32 to 38 s each on 16 vCPUs (Intel Xeon).", "searches for saddles and their ends with a learned potential, and not DFT (70 atoms): 19 s on one shared H100.", "rev-vdW-DF2 force constants of an adsorbate by finite differences in our DFT code (70 atoms): 415 s on 16 vCPUs (AMD EPYC)."]}